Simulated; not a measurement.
{"formula": "RaBiPtO6", "space_group": "P312", "property": "relaxed structure and formation energy", "method": {"name": "r²SCAN", "program": "dft", "known_error": "On oxides and halides in our tests, it missed measured formation enthalpies by 0.07 eV per atom and volumes by 1% on average."}, "notes": ["A learned potential took the relaxation's first steps, and DFT finished it. No distortion of lower symmetry was looked for, except any that an order of spins or orbitals brings, so the crystal may be unstable against one.", "The values with spin–orbit coupling rest on a further run, with no atom moved and the spins started along c. All the others leave it out. In our tests on four compounds of Pb, formation energies lay 0.12 eV per atom below measured enthalpies on average without the coupling, and 0.03 below with it.", "The hull is built from a list of measured and predicted phases of these elements, in the same method. Most of those were relaxed by a learned potential and then loosely by DFT, which in a few left the potential's cell as it was.", "In our tests the cohesive energies of 22 transition metals missed by 0.4 eV per atom on average, and a compound carries its elements' errors in proportion.", "Without spin–orbit coupling, which lowers free atoms of Tl, Pb, Bi and Po, the cohesive energy is too high.", "The formation energy is relative to bcc Ra, rhombohedral Bi, fcc Pt and O₂ molecules.", "Our list of phases has no other structure of this formula, so none was compared.", "Nearly all the compounds of Ra from which the hull is built are copies of like elements' compounds, so a missing competing phase is likelier than usual.", "Radium has no stable isotope, so this crystal is radioactive.", "Its gap is called direct or indirect in the zone of the magnetic cell, which is twice as large as the crystal's primitive cell and folds its bands.", "The magnetic orders were compared without spin–orbit coupling, which is strong on Pt, and can change which is lowest.", "r²SCAN can choose the wrong magnetic order, or give one to a crystal that really has none."], "caution": "Some of these results are doubtful; see the notes after them.", "values": {"formation_energy_eV_per_atom": -1.287, "energy_above_hull_meV_per_atom": 33, "cohesive_energy_eV_per_atom": 4.23, "band_gap_eV": 0.09, "gap_is_direct": false, "least_direct_gap_eV": 0.25, "density_g_per_cm3": 7.84, "volume_Å3_per_atom": 17.09, "magnetic_order": "antiferromagnetic", "kind_of_order_is_decided_in_this_method": false, "net_moment_μB_per_formula_unit": 0.0, "formation_energy_with_spin_orbit_eV_per_atom": -1.254, "band_gap_with_spin_orbit_eV": 0.09, "dimensions_of_bonding": 3, "is_polar": false, "nearest_neighbours_Å": {"Pt–O": 1.98, "Bi–O": 2.13, "Ra–O": 2.77}, "neighbours": {"Ra": "6 O at 2.77 Å [RaO₆ octahedron, angles 80 to 102°]", "Bi": "6 O at 2.13 Å [BiO₆ octahedron, angles 76 to 97°]", "Pt": "6 O at 1.98 Å [PtO₆ octahedron, angles 84 to 97°]", "O": "1 Pt at 1.98 Å, 1 Bi at 2.13 Å (Pt–O–Bi 100°) and 1 Ra at 2.77 Å"}, "shortest_distances_of_other_pairs_Å": {"Bi–Pt": 3.15}, "lowest_mixture_of_other_formulas": [{"formula": "RaPtO3", "space_group": "P6_3mc", "share_of_atoms": 0.37, "formation_energy_eV_per_atom": -1.671, "structure_is_by_analogy": true}, {"formula": "RaBi2O6", "space_group": "P-31m", "share_of_atoms": 0.333, "formation_energy_eV_per_atom": -1.472, "structure_is_by_analogy": true}, {"formula": "Bi3Pt3O11", "space_group": "Pn-3", "share_of_atoms": 0.21, "formation_energy_eV_per_atom": -0.992, "structure_is_from": "the Materials Project"}, {"formula": "O2", "space_group": "C2/m", "share_of_atoms": 0.086, "formation_energy_eV_per_atom": -0.028, "structure_is_from": "the Materials Project"}], "energy_above_that_mixture_meV_per_atom": 33}, "structure": {"cell": {"a": 5.461, "c": 5.955}, "sites": [["Ra", "1a", 0, 0, 0], ["Bi", "1d", "1/3", "2/3", 0.5], ["Pt", "1f", "2/3", "1/3", 0.5], ["O", "6l", 0.3887, 0.022, 0.6905]], "relaxed_in": "r²SCAN", "before_relaxation": {"source": "a guess, made by putting other elements into another crystal's structure, with its cell estimated from like compounds, by learned potentials and a fit to DFT's volumes", "space_group": "P312", "cell": {"a": 5.452, "c": 5.743}, "sites": [["Ra", "1a", 0, 0, 0], ["Bi", "1d", "1/3", "2/3", 0.5], ["Pt", "1f", "2/3", "1/3", 0.5], ["O", "6l", 0.3855, 0.0202, 0.6986]]}}, "notes_on_the_results": {"notes": ["Through its 6 O, Ra shares corners with 6 Bi and 6 Pt. Through its 6 O, Bi shares edges with 3 Pt, and corners with 6 Ra. Through its 6 O, Pt shares edges with 3 Bi, and corners with 6 Ra.", "The relaxed crystal is itself among the listed phases, one built by analogy with a form of BaBiPtO₆.", "The magnetic order is undecided, since the lowest states are too close to rank with confidence.", "The starting structure's symmetry leaves electrons in a partly filled degenerate level, so strains that split it were tried too, and led to this state.", "A distortion to a lower symmetry strains the crystal by up to 1.7% and shifts atoms by up to 0.04 Å, which is averaged out in the structure that is given. Before that averaging, Pt has 6 O (2 at 1.94, 2 at 1.99 and 2 at 2.00 Å).", "Spin–orbit coupling changes the gap by at most a third, and on average narrows the direct gaps by under a third of the least one, so the bands are taken not to be inverted by it.", "Without a U, the gap in r²SCAN of a compound with moments on an open d shell can be several times too narrow."]}, "run_times": {"relaxation_and_ground_state": ["The learned potential PET-MAD, first guess at the structure, which DFT may not use (9 atoms): 20 s on 4 vCPUs (Intel Xeon).", "r²SCAN single point, 12 runs: from 7 s (9 atoms, 150 k-points, light settings) to 28 s (9 atoms, 81 k-points, spin-polarised, light settings) on 4 vCPUs (AMD EPYC), summing to 4.1 min.", "r²SCAN single point, 12 runs (spin-polarised): from 13 s (18 atoms, 72 k-points, light settings) to 1.9 min (18 atoms, 324 k-points) on 16 vCPUs, summing to 9.1 min.", "r²SCAN relaxation, 7 runs (spin-polarised): from 45 s (9 atoms, 7×7×7 k-mesh, 7 steps) to 12 min (18 atoms, 120 k-points, 10 steps) on 16 vCPUs, summing to 37 min.", "r²SCAN single point with band energies, 3 runs (18 atoms, spin-polarised): from 38 s (288 k-points, bands at 10 k-points) to 82 s (288 k-points, bands at 220 k-points) on 16 vCPUs, summing to 2.8 min.", "r²SCAN+SOC single point with band energies, 2 runs (18 atoms, 108 k-points): 1.9 min (bands at 11 k-points) and 8.1 min (with a search for the band edges over many further k-points) on 16 vCPUs (AMD EPYC).", "Together these used 16 vCPU-hours."]}}